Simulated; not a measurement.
{"formula": "Sr2RuN3", "space_group": "C2/c", "property": "Bader charges", "method": {"name": "r²SCAN, with Bader's analysis of the density", "program": "our DFT code", "known_error": "In our tests on over 100 crystals, our DFT code's and VASP's mean charges of an element differed by 0.01 e in the median, and by about 0.3 e at most, in perchlorates, where our DFT code's match a calculation with all the electrons."}, "notes": ["Sites are numbered by element in the order of the structure's list, and are given only where an element's atoms differ by 0.05 e or more.", "A Bader charge is not an oxidation state: in a salt it's usually smaller, and in an alloy it also counts how the atoms share the space.", "Our own script averages the atoms' charges, and gives any maximum of the density on a bond between two like atoms of a non-metal or metalloid to those atoms.", "Electrons between the atoms, as in an electride, count as an atom's unless the density has a maximum there."], "structure": {"cell": {"a": 5.525, "b": 11.149, "c": 12.483, "beta": 94.31}, "sites": [["Sr", "8f", 0.2207, 0.2018, 0.3571], ["Sr", "8f", 0.238, 0.1072, 0.9258], ["Ru", "8f", 0.2303, 0.4965, 0.8322], ["N", "4e", 0, 0.0022, 0.25], ["N", "4e", 0, 0.3972, 0.25], ["N", "8f", 0.1982, 0.3376, 0.8685], ["N", "8f", 0.2501, 0.0948, 0.5439]], "relaxed_in": "r²SCAN", "starting_structure": "a calculated one from the Materials Project"}, "values": {"mean_charges_e": {"Sr": 1.47, "Ru": 1.2, "N": -1.38}, "charges_of_unlike_sites_e": {"N1": -1.28, "N2": -1.29, "N3": -1.4, "N4": -1.45}, "mean_basin_volumes_Å3": {"Sr": 17.2, "Ru": 14.0, "N": 15.8}}, "ground_state": {"method": "r²SCAN", "program": "our DFT code", "energy_above_hull_meV_per_atom": 56, "magnetic_order": "none"}, "run_times": {"this_property": ["Our DFT code, r²SCAN single point with Bader charges (24 atoms, 240 k-points): 30 s on 16 vCPUs (AMD EPYC)."]}}